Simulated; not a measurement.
{"formula": "C3H8ClNO2", "space_group": "P2_12_12_1", "property": "refractive index and optical absorption", "method": {"name": "r²SCAN+rVV10 by independent particles, moved to HSE06's gap, without excitons, local fields, phonons or spin–orbit coupling", "program": "dft", "known_error": "In our tests on three crystals of molecules or rare-gas atoms the refractive index was 6 to 9% too high, partly because their relaxed cells are denser than the measured ones."}, "notes": ["The onsets rest on HSE06's gap, which is too narrow in such crystals, and leave out excitons, which lower a real edge and so take back much of that error, or reverse it. In our two tests, that gap lay 0.3 and 0.4 eV above the measured edge of absorption.", "Coordinates of k are in the reciprocal axes of the conventional cell.", "The remaining notes are on the crystal's structure and ground state.", "In a crystal of molecules, the gap in r²SCAN+rVV10 was typically 35 to 45% narrower than by G₀W₀ in our tests."], "caution": "The crystal's structure or ground state is in some doubt; see the notes after the results.", "structure": {"cell": {"a": 5.069, "b": 7.115, "c": 17.07}, "sites": [["C", "4a", 0.1461, 0.1334, 0.3771], ["C", "4a", 0.1485, 0.7174, 0.8931], ["C", "4a", 0.1746, 0.048, 0.2958], ["H", "4a", 0.0183, 0.9452, 0.2864], ["H", "4a", 0.0482, 0.6977, 0.1156], ["H", "4a", 0.0196, 0.8898, 0.4319], ["H", "4a", 0.0478, 0.4693, 0.8634], ["H", "4a", 0.1591, 0.1561, 0.2509], ["H", "4a", 0.1599, 0.0435, 0.4932], ["H", "4a", 0.1507, 0.0861, 0.9326], ["H", "4a", 0.1343, 0.0216, 0.7899], ["O", "4a", 0.0247, 0.2373, 0.5578], ["O", "4a", 0.179, 0.569, 0.8484], ["N", "4a", 0.1719, 0.986, 0.438], ["Cl", "4a", 0.1747, 0.759, 0.5996]], "relaxed_in": "r²SCAN+rVV10", "starting_structure": "a measured one from the Crystallography Open Database"}, "values": {"refractive_index_at_long_wavelengths": 1.54, "electronic_permittivity": 2.37, "refractive_index_at_589_nm": 1.55, "refractive_index_at_589_nm_by_polarisation": {"along a": 1.56, "along b": 1.56, "along c": 1.54}, "birefringence_at_long_wavelengths": 0.018, "birefringence_at_589_nm": 0.019, "abbe_number": 59, "onset_of_direct_absorption_at_1_per_μm_eV": 6.51, "onset_above_band_gap_eV": 0.13, "onset_of_direct_absorption_at_10_per_μm_eV": 8.04, "direct_absorption_at_589_nm_per_μm": 0, "efficiency_of_an_ideal_solar_cell_0.5_μm_thick_by_direct_absorption_percent": 0.0}, "ground_state": {"method": "r²SCAN+rVV10", "program": "dft", "energy_above_hull_meV_per_atom": 120, "magnetic_order": "none"}, "notes_on_the_results": {"notes": ["Every transition is moved up by 1.08 eV, which makes the least direct gap 6.43 eV, as in HSE06. The band gap in HSE06 is 6.38 eV, and without phonons nothing is absorbed between the two.", "The transition across r²SCAN+rVV10's least direct gap, at a point near k = (0.28, 0, 0), is forbidden or nearly so: its Kane energy 2|p|²/m is under 0.01 eV. The first transition at that point whose mean Kane energy is 1 eV or more lies 1.66 eV higher.", "Some polarisation reaches 1 per μm at 6.49 eV, and at 6.62 eV all of them do, a spread of 0.13 eV. By axis, it is first reached at 6.55 eV along a, 6.49 eV along b and 6.62 eV along c.", "Up to 13 eV, the mean ε₂, smoothed by 0.1 eV, has peaks of 0.22 at 6.9 eV, 3.1 at 8.2 eV and 2.8 at 11.7 eV.", "The remaining notes are on the crystal's structure and ground state.", "Its volume ends 6% smaller than in the measured structure from which it began. The calculation leaves out thermal and zero-point expansion.", "Learned potentials relaxed some other structures of this formula and put them higher, and DFT didn't calculate them, so one may still be lower."]}, "run_times": {"this_property": ["HSE06 single point with band energies (60 atoms, 12 k-points, bands at 8 k-points): 54 s on 16 vCPUs (AMD EPYC).", "r²SCAN+rVV10 single point with independent-particle optics (60 atoms, 30 k-points, 235 bands, k·p interpolation between the k-points): 71 s on 16 vCPUs (Intel Xeon).", "r²SCAN+rVV10 single point with independent-particle optics (60 atoms, 30 k-points, 1 k-point for the optics, 99 empty bands): 45 s on 16 vCPUs (Intel Xeon).", "Together these used 45 vCPU-minutes."]}}